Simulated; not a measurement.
{"formula": "Hf5TiC5", "space_group": "C2/m", "property": "orbital make-up of the electronic states", "method": {"name": "r²SCAN, with Löwdin's projections of the states", "program": "our DFT code", "known_error": "In our tests on 61 crystals, our DFT code and VASP agreed within 0.05 eV on a centre and 1 point on a share nine times in ten, but another choice of orbitals often changes a share by 10 to 60% of itself, and typically moves a centre by 0.1 eV, or by 0.3 for an early metal's d and 0.7 for a metal's p."}, "notes": ["Our DFT code projects the states on free atoms' orbitals, made orthogonal by Löwdin's method, and our own script averages over energy, so counts and shares are approximate.", "A shell's centre is the mean energy of the middle 80% of its filled states, over all its element's atoms, and its marks are the means around their 10% and 90% points. Its count includes its share of the bonds, so a formally empty shell has one too.", "Energies are from the Fermi level, and states are counted down to −17 eV. A shell may have gaps between its marks, so its centre is a mean and needn't be a level. Weight in a distant band can pull a mark far out, and the centre too.", "Densities of states are of both spins, and are converged to about 5%, except beside narrow peaks and in dips. Those at the Fermi level are averaged over about 0.1 eV, so beside a steep edge they take in its tail.", "The rest of the states lies in shells that aren't named, such as most elements' outer s, or in no orbital, as between the atoms. Most metals' empty p shells aren't projected on, so their neighbours' counts and shares take in part of that weight.", "These states are calculated without spin–orbit coupling, which would split Hf 5d."], "values": {"filled_shells": {"Hf 5d": {"electrons_per_atom": 2.8, "centre_eV": null, "lower_mark_eV": null, "upper_mark_eV": -0.9}, "Ti 3d": {"electrons_per_atom": 2.6, "centre_eV": -2.84, "lower_mark_eV": null, "upper_mark_eV": -1.1}, "C 2p": {"electrons_per_atom": 3.4, "centre_eV": -3.2, "lower_mark_eV": -5.1, "upper_mark_eV": -1.6}}, "states_at_the_fermi_level_per_eV_per_atom": 0.29, "mean_states_per_eV_per_atom_in_ranges_from_the_fermi_level": {"−1.5 to 0 eV": 0.27, "−0.3 to 0 eV": 0.3, "0 to 0.3 eV": 0.25, "0 to 1.5 eV": 0.32}, "shares_at_the_fermi_level_percent": {"Hf 5d": 66, "C 2p": 23, "Ti 3d": 8, "the rest": 4}, "states_at_the_fermi_level_per_eV_per_atom_of_its_element": {"Hf 5d": 0.42, "Ti 3d": 0.25, "C 2p": 0.14}}, "structure": {"cell": {"a": 10.235, "b": 4.585, "c": 6.514, "beta": 108.53}, "sites": [["Hf", "2a", 0, 0, 0], ["Hf", "4i", 0.3264, 0, 0.1735], ["Hf", "4i", 0.3308, 0, 0.6552], ["Ti", "2c", 0, 0, 0.5], ["C", "2d", 0, 0.5, 0.5], ["C", "4i", 0.1652, 0, 0.3343], ["C", "4i", 0.1645, 0, 0.8311]], "relaxed_in": "r²SCAN", "starting_structure": "a calculated one from the Alexandria database"}, "ground_state": {"method": "r²SCAN", "program": "our DFT code", "energy_above_hull_meV_per_atom": 94, "magnetic_order": "none"}, "notes_on_the_results": {"notes": ["Part of Hf 5d lies far down, among the s bands, which pull its lower mark down to −9.7 eV, and can pull its centre too, which comes out at −3.52 eV, so neither is given as a value.", "Part of Ti 3d lies far down, among the s bands, which pull its lower mark down to −7.3 eV, so that isn't given as a value.", "Within 1.5 eV of the Fermi level the density of states, per eV and atom and averaged over about 0.1 eV, is highest (0.45) at −1.30 eV. Within 1.5 eV of the Fermi level it is lowest (0.11) at −0.75 eV."]}, "run_times": {"this_property": ["Our DFT code, r²SCAN single point with density of states (11 atoms, 486 k-points, 2,816-point k-mesh for the density of states): 56 s on 16 vCPUs (AMD EPYC)."]}}